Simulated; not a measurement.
{"formula": "Li6ZnI8", "space_group": "Fm-3m", "property": "refractive index and optical absorption", "method": {"name": "r²SCAN+rVV10 by independent particles, moved to HSE06's gap, without excitons, local fields, phonons or spin–orbit coupling", "program": "dft", "known_error": "In our tests on 54 crystals with direct gaps over 1.2 eV, it missed the refractive index measured below the gap by 3% on average, while Abbe numbers were about a quarter too high, and absorption near the edge was often only half the measured."}, "notes": ["The onsets share the error of HSE06's gap. In our tests on 31 oxides and halides of Zn, Cd, Ga, In, Ge, Sn or Sb, HSE06's gap was nearly always narrower than the measured one, by 0.55 eV on average.", "The remaining notes are on the crystal's structure and ground state.", "The gap of a halide in r²SCAN+rVV10 is typically 25 to 35% too narrow, by our tests.", "With spin–orbit coupling a gap in r²SCAN+rVV10 is usually too narrow, so it needn't be nearer the real one than the gap without."], "caution": "Some of these results are doubtful; see the notes after them.", "structure": {"cell": {"a": 11.858}, "sites": [["Li", "24d", 0, 0.25, 0.25], ["Zn", "4a", 0, 0, 0], ["I", "8c", 0.25, 0.25, 0.25], ["I", "24e", 0.2418, 0, 0]], "relaxed_in": "r²SCAN+rVV10", "starting_structure": "a calculated one from the Open Quantum Materials Database"}, "values": {"refractive_index_at_long_wavelengths": 2.06, "electronic_permittivity": 4.25, "refractive_index_at_589_nm": 2.13, "abbe_number": 21, "onset_of_direct_absorption_at_1_per_μm_eV": 3.2, "onset_above_band_gap_eV": 0.11, "onset_of_direct_absorption_at_10_per_μm_eV": 4.69, "direct_absorption_at_589_nm_per_μm": 0, "efficiency_of_an_ideal_solar_cell_0.5_μm_thick_by_direct_absorption_percent": 2.4}, "ground_state": {"method": "r²SCAN+rVV10", "program": "dft", "energy_above_hull_meV_per_atom": 24, "magnetic_order": "none"}, "notes_on_the_results": {"notes": ["Every transition is moved up by 0.59 eV, which makes the least direct gap 3.14 eV, as in HSE06. The band gap in HSE06 is 3.09 eV, and without phonons nothing is absorbed between the two.", "The transition across r²SCAN+rVV10's least direct gap, at Γ, is allowed: its Kane energy 2|p|²/m is 1.77 eV, as a mean over polarisations. That is summed over the 5 transitions within about 0.03 eV of the lowest.", "Up to 10 eV, the mean ε₂, smoothed by 0.1 eV, has peaks of 2.8 at 5.0 eV, 13 at 7.2 eV and 11 at 8.0 eV.", "Sunlight (AM1.5G) offers 1.4 mA/cm² above the band gap of 3.09 eV, of which a film 500 nm thick on a mirror, with no reflection at its front, absorbs 1.0 by direct transitions. With only the radiative loss of a perfect absorber with that gap, a film's efficiency would be 2.4%.", "Spin–orbit coupling, which is left out, narrows the least direct gap by 0.37 eV, and may move the onsets by as much. A solar cell's efficiency could be far from this one."]}, "run_times": {"this_property": ["HSE06 single point with band energies (15 atoms, 3×3×3 k-mesh, bands at 4 k-points): 22 s on 16 vCPUs (Intel Xeon).", "r²SCAN+rVV10 single point with independent-particle optics (15 atoms, 4×4×4 k-mesh, 158 bands, k·p interpolation between the k-points): 83 s on 4 vCPUs (Intel Xeon).", "r²SCAN+rVV10 single point with independent-particle optics (15 atoms, 4×4×4 k-mesh, 1 k-point for the optics, 32 empty bands): 46 s on 4 vCPUs (Intel Xeon).", "Together these used 14 vCPU-minutes."]}}